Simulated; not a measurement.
{"formula": "Na3Li(SO4)2·6H2O", "space_group": "R3c", "property": "relaxed structure and ground state", "method": {"name": "revPBE", "program": "dft", "in_general": "The crystal is relaxed with density functional theory in a plane-wave PAW code, using revPBE, a GGA functional, with spin. DFT starts from a learned potential's guess (PET-MAD or PET-OMat) where that lies near the starting structure, and from the starting structure too where the guess goes far. A few collinear magnetic orders are tried wherever a moment survives, and the relaxation keeps the starting symmetry unless such an order lowers it. All this is at 0 K, for perfectly ordered crystals, without zero-point energy, spin–orbit coupling, a Hubbard U or long-range dispersion forces."}, "structure": {"cell": {"a": 8.739, "c": 31.452}, "sites": [["Na", "18b", 0.0232, 0.2685, 0], ["Li", "6a", 0, 0, 0.2559], ["H", "18b", -0.011, 0.3152, 0.8751], ["H", "18b", 0.0433, 0.4343, 0.4555], ["H", "18b", 0.1081, 0.3385, 0.4245], ["H", "18b", 0.15, 0.4637, 0.2376], ["S", "6a", 0, 0, 0.1462], ["S", "6a", 0, 0, 0.4005], ["O", "6a", 0, 0, 0.1932], ["O", "6a", 0, 0, 0.4481], ["O", "18b", 0.0674, 0.1853, 0.384], ["O", "18b", 0.1185, 0.435, 0.2074], ["O", "18b", 0.1497, 0.4312, 0.4468], ["O", "18b", 0.1932, 0.4888, 0.2961]], "relaxed_in": "revPBE", "starting_structure": "a calculated one from the Open Quantum Materials Database", "before_relaxation": {"space_group": "R3c", "cell": {"a": 8.251, "c": 29.656}, "sites": [["Na", "18b", 0.03, 0.2608, 0], ["Li", "6a", 0, 0, 0.2619], ["H", "18b", 0.0055, 0.3261, 0.8746], ["H", "18b", 0.0327, 0.4371, 0.4593], ["H", "18b", 0.0995, 0.3383, 0.4242], ["H", "18b", 0.1503, 0.4543, 0.2407], ["S", "6a", 0, 0, 0.1489], ["S", "6a", 0, 0, 0.3978], ["O", "6a", 0, 0, 0.198], ["O", "6a", 0, 0, 0.4479], ["O", "18b", 0.0655, 0.1936, 0.3806], ["O", "18b", 0.121, 0.4247, 0.2082], ["O", "18b", 0.1422, 0.4257, 0.4503], ["O", "18b", 0.1828, 0.4827, 0.2978]]}}, "values": {"volume_Å3_per_atom": 10.83, "density_g_per_cm3": 1.8, "formation_energy_eV_per_atom": -1.261, "band_gap_eV": 5.01, "least_direct_gap_eV": 5.01, "magnetic_order": "none"}, "notes_on_the_results": {"notes": ["Relaxed Na₃Li(SO₄)₂·6H₂O: space group R3c, 64 atoms in the primitive cell, 10.83 Å³ per atom, 1.80 g/cm³", "Neighbours: Na has 6 O at 2.45 to 2.78 Å [NaO₆ octahedron, uneven bonds, angles 76 to 106°]. Li has 4 O (1 at 1.97 and 3 at 2.02 Å) [LiO₄ tetrahedron]. H1, H2, H3 and H4 have 1 O at 0.98 to 0.99 Å, and face 1 O at 1.75 to 1.98 Å (O–H···O 164 to 173°). S1 and S2 have 4 O at 1.48 to 1.51 Å. O1 has 1 S at 1.48 Å and 1 Li at 1.97 Å. O2 has 1 S at 1.50 Å and 3 Na at 2.78 Å. O3 and O6 have 1 S at 1.51 Å and 1 Na at 2.45 to 2.66 Å. O4 has 2 H at 0.98 and 0.99 Å (103° apart) and 2 Na at 2.46 and 2.50 Å (Na–O–Na 104°). O5 has 2 H at 0.98 and 0.99 Å (105° apart), 1 Li at 2.02 Å and 1 Na at 2.59 Å. The shortest Na–Na distance is 3.90 Å and Na–Li 3.99 Å.", "Formation energy: −1.261 eV per atom, from bcc Na (space group Im-3m), bcc Li (space group Im-3m), H₂ molecules, orthorhombic S₈ (space group Fddd) and O₂ molecules.", "Magnetism: no moments survive from a start with parallel spins.", "Band gap (revPBE): 5.01 eV, direct, at Γ."]}, "run_times": {"this_calculation": ["The learned potential PET-MAD, first guess at the structure, which DFT may not use (64 atoms): 16 s on 4 vCPUs (Intel Xeon).", "revPBE single point, 2 runs (64 atoms): 10 s (25 k-points, spin-polarised) and 15 s (108 k-points) on 16 vCPUs (AMD EPYC).", "revPBE relaxation (64 atoms, 25 k-points, 10 steps): 13 s on 16 vCPUs (AMD EPYC).", "revPBE single point with band energies (64 atoms, 16 k-points, bands at 26 k-points): 13 s on 16 vCPUs (AMD EPYC).", "revPBE single point with band energies (64 atoms, 16 k-points, bands at 4 k-points): 18 s on 4 vCPUs (AMD EPYC).", "Together these used 16 vCPU-minutes."]}}